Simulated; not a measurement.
{"fragment": "N2H4", "formula": "H4N2", "covered_by": "C2H5*, 6 in the cell, or 5.9 a nm²", "face": "Ru(0001)", "about": "Part of a network of reactions for the thermal atomic layer deposition of Ru on itself. The slab was cut from the crystal at rev-vdW-DF2's lattice (a = 2.711, c = 4.276 Å), and is 6.4 Å thick, with its lowest 50% of atoms held. In rev-vdW-DF2's tests of this slab with Cl, CO and an adatom, a finer k-mesh than the energies' moved an energy of adsorption by up to 0.01 eV (0.5%), a wider cell (where the site was the same) by 0.01 eV (0.6%), and more held layers by 0.07 eV (3.3%), where the percentages are of those energies' mean size.", "method": "Plane-wave PAW DFT in our DFT code. rev-vdW-DF2 made the structures and vibrations, from starts that learned potentials proposed, and r²SCAN+rVV10, optB88-vdW and RPBE are single points on those structures. optB88-vdW is close kin to rev-vdW-DF2, so their agreement shows little. RPBE has no dispersion, so it binds large fragments too weakly, to the slab and to each other. A star marks what is adsorbed. Energies are electronic, with no zero-point energy unless they say so. PET-MAD ran with D3 dispersion. The slab is Ru64, with its lowest 32 atoms held, in a cell of 1.02 nm² by 25 Å, with a dipole correction. Its k-mesh is 2×2 shifted for structures and 3×3 shifted for energies, which are extrapolated from a Gaussian smearing of 0.2 eV. Each energy had a search for lower electronic states. rev-vdW-DF2's also tested for a magnet, and the other methods have spin only where it found one. In a bond or a structure the slab's atoms are marked (s) and the layer's (l), and z is from the slab's highest atom under the layer alone. Atoms count as bonded within 1.22 times the sum of their covalent radii plus 0.1 Å, and hollows of different stacking aren't told apart. Wavenumbers are with the slab held still, so by the reduced mass the stretch of a bond to one of its atoms is too low, by up to about half where that atom is much the lighter. The layer is held still too, so the stretch of a heavy atom's bond to one of its light atoms can be several times too low. The layer's copies are spectators, and whatever the equation names is added to them. Every structure has that same count, which stay whole on the slab but are arranged anew, and its energy is taken against the layer alone, as its own search arranged it, which needn't be the lowest way. What is added can squeeze the spectators into the rest of a small cell, which can cost more than on a wide face at this coverage. Only a metal atom that is added, bare or in a complex, may bond to spectators, and not if one of its ligands is their like. Any other bond to one counts as another species, and so as another step. Whether such a layer would form, or last at a process's temperature, isn't tested here.", "the_layer_alone_in_rev-vdW-DF2": {"copies_by_their_bonds": {"C to 3 Ru; H to 1 Ru": 2, "C to 1 Ru": 2, "C to 3 Ru; H to 1 Ru (×2)": 1, "C to 2 Ru; H to 1 Ru": 1}}, "known_errors": ["Against 9 binding energies of H, O and small molecules on Ru, Rh and Ir, derived from measurements, the mean absolute error was 0.33 eV (29% of the mean size) in rev-vdW-DF2, 0.49 (43%) in r²SCAN+rVV10, 0.33 (29%) in optB88-vdW and 0.29 (25%) in RPBE. In rev-vdW-DF2, all of them were too strong. RPBE's error is mostly that of NH₃ and two alkanes, which it binds too weakly or not at all. In rev-vdW-DF2, 7 differences between them of over 0.2 eV (0.61 on average) were 25% off, and 100% had the right sign. So rev-vdW-DF2 missed our pass mark (0.2 eV and 25%, with differences under 50% off and 85% right in sign). Trends between faces are barely tested. No measured case had a halogen, a precursor or a large ligand, or was on Mo or a compound.", "That check is of clean faces. Among spectators only two values were checked, water's binding among O on Ru and CO's barrier to burning among O on Rh (with 0.44 of a layer, against the measured 0.5), and the mean absolute error was 0.18 eV (20% of the mean size) in rev-vdW-DF2, 0.33 (37%) in r²SCAN+rVV10, 0.18 (21%) in optB88-vdW and 0.27 (30%) in RPBE. These are too few for a pass.", "A lower arrangement may exist. A fragment that is no step's reactant has seldom had such a start.", "Of 161 random states and tops on covered faces, a search twice as long from another seed found one lower by over 0.1 eV for 29 (18%), by 1.12 eV at most, and only a higher one for 25. It found one for 1 of the 2 that had none.", "In 14 random cases with no spin in the narrower cells, VASP's r²SCAN+rVV10 gave the saddles' heights over their two ends within 0.008 eV of this program's on average (1.0% of their mean size), and 0.04 eV at worst."], "search": "The learned potential PET-MAD relaxed 72 starts, and then 32 changes to the lowest. Another learned potential relaxed the lowest again. DFT relaxed 5 of the proposed structures.", "reaction": "N2H4(g) → N2H4*", "its_energy_eV": {"covered": {"rev-vdW-DF2": -0.52, "r²SCAN+rVV10": -0.69, "optB88-vdW": -0.52, "RPBE": 0.64, "range": "1.33 eV, 224% of their mean size (0.17 eV without RPBE)", "signs": "differ, but only by RPBE's"}, "clean": {"rev-vdW-DF2": -1.74, "r²SCAN+rVV10": -1.91, "optB88-vdW": -1.68, "RPBE": -0.78}}, "rise_from_the_clean_face_eV": {"rev-vdW-DF2": 1.22, "r²SCAN+rVV10": 1.22, "optB88-vdW": 1.16, "RPBE": 1.42, "range": "0.26 eV, 21% of their mean size (0.06 eV without RPBE)", "signs": "agree"}, "in_rev-vdW-DF2": {"bonded": "N to 1 Ru (×2)", "bonded_on_the_clean_face": "N to 1 Ru (×2)", "bonds_to_the_slab_Å": {"N1–Ru(s)": [2.17], "N4–Ru(s)": [2.2]}, "own_bonds_Å": {"N1–H2": 1.03, "N1–H3": 1.03, "N1–N4": 1.47, "N4–H5": 1.03, "N4–H6": 1.03}, "bader_charge_e": 0.17, "bader_charges_e": {"N1": -0.69, "H2": 0.4, "H3": 0.37, "N4": -0.69, "H5": 0.39, "H6": 0.39}, "work_function_eV": {"the_layer_alone": 3.65, "with_it": 3.14}, "wavenumbers_cm-1": "173 193 219 340 424 458 517 876 1061 1098 1104 1336 1535 1546 3215 3293 3361 3376", "to_the_nearest_spectators_Å": ["H6–H(l) 1.82", "H5–H(l) 1.83", "H2–H(l) 1.91"], "structure_Å": "N1 0.00 0.00 2.02; H2 0.92 0.13 2.45; H3 -0.52 -0.70 2.57; N4 -0.73 1.27 2.04; H5 -1.61 1.16 2.56; H6 -0.16 1.98 2.52; Ru(s) 0.22 -0.47 -0.08; Ru(s) -1.12 1.84 -0.05; H(l) 0.18 3.46 3.51; H(l) -3.39 0.74 2.41; H(l) 2.33 -0.79 3.36"}, "run_times": ["a search for a fragment's layers with the learned potential PET-MAD (141 atoms): 2,943 s on 16 vCPUs (AMD EPYC).", "anneals by molecular dynamics, and relaxations with a learned potential, and not DFT (106 atoms): 96 s on one shared H100.", "relaxations with a learned potential, and not DFT, 2 runs (106 to 112 atoms): 2 s each on one shared H100.", "rev-vdW-DF2 relaxation of a slab in our DFT code, 9 runs (106 to 112 atoms): 75 to 215 s each on 16 vCPUs (AMD EPYC, Intel Xeon).", "rev-vdW-DF2 single point on a slab in our DFT code, with a search for lower electronic states, 4 runs (106 to 112 atoms): 28 to 586 s each on 16 vCPUs (AMD EPYC, Intel Xeon).", "a search for a fragment's poses with the learned potential PET-MAD (70 atoms): 143 s on 16 vCPUs (AMD EPYC).", "a search for a fragment's poses among spectators with the learned potential PET-MAD (112 atoms): 576 s on 16 vCPUs (AMD EPYC).", "r²SCAN+rVV10 single point on a slab in our DFT code, with a search for lower electronic states, 2 runs (106 to 112 atoms): 149 to 183 s each on 16 vCPUs (AMD EPYC).", "optB88-vdW single point on a slab in our DFT code, with a search for lower electronic states, 2 runs (106 to 112 atoms): 52 to 81 s each on 16 vCPUs (AMD EPYC).", "RPBE single point on a slab in our DFT code, with a search for lower electronic states, 2 runs (106 to 112 atoms): 40 to 48 s each on 16 vCPUs (AMD EPYC).", "rev-vdW-DF2 force constants of an adsorbate by finite differences in our DFT code (112 atoms): 471 s on 16 vCPUs (AMD EPYC)."]}